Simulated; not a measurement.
{"formula": "Tc3P", "space_group": "I-42m", "property": "relaxed structure and formation energy", "method": {"name": "r²SCAN", "program": "dft", "known_error": "On compounds other than oxides and halides in our tests, it missed measured formation enthalpies by 0.06 eV per atom and volumes by 1.6% on average. Its competing phases and elements may have used any of our builds. Put on one zero, their energies agreed within 0.13 meV per atom in nine of ten, but about one magnetic run in fifty ended in another state."}, "notes": ["The hull is built from a list of measured and predicted phases of these elements, in the same method. Most of those were relaxed by a learned potential and then loosely by DFT, which in a few left the potential's cell as it was.", "In our tests the cohesive energies of 22 transition metals missed by 0.4 eV per atom on average, and a compound carries its elements' errors in proportion.", "The density takes Tc's mass number as 98.", "The states at the Fermi level are averaged over about 0.1 eV.", "A label such as Tc1 counts that element's sites, in the structure's order.", "The formation energy is relative to hcp Tc and black P (measured enthalpies usually start from red P or else from white P, which lies higher).", "Technetium has no stable isotope, so this crystal is radioactive."], "values": {"formation_energy_eV_per_atom": -0.382, "energy_above_hull_meV_per_atom": 0, "cohesive_energy_eV_per_atom": 5.92, "band_gap_eV": 0.0, "states_at_fermi_level_per_eV_per_atom": 0.64, "unenhanced_sommerfeld_coefficient_mJ_per_K2_per_mol_of_atoms": 1.52, "density_g_per_cm3": 9.95, "volume_Å3_per_atom": 13.55, "magnetic_order": "none", "dimensions_of_bonding": 3, "is_polar": false, "nearest_neighbours_Å": {"Tc–P": 2.33}, "neighbours": {"Tc1": "4 P (2 at 2.45 and 2 at 2.48 Å) and 11 Tc at 2.71 to 3.15 Å", "Tc2": "2 P at 2.53 Å and 10 Tc at 2.64 to 3.08 Å", "Tc3": "2 P at 2.33 Å (114° apart) and 11 Tc at 2.64 to 3.08 Å", "P": "8 Tc at 2.33 to 2.53 Å [PTc₈ square antiprism]"}, "lowest_mixture_of_other_formulas": [{"formula": "Tc2P", "space_group": "Pnma", "share_of_atoms": 0.75, "formation_energy_eV_per_atom": -0.476, "structure_is_by_analogy": true}, {"formula": "Tc", "share_of_atoms": 0.25}], "energy_above_that_mixture_meV_per_atom": -25}, "structure": {"cell": {"a": 9.477, "c": 4.829}, "sites": [["Tc", "8f", 0.3485, 0, 0], ["Tc", "8i", 0.0984, 0.0984, 0.1931], ["Tc", "8i", 0.2045, 0.2045, 0.7052], ["P", "8g", 0.291, 0, 0.5]], "relaxed_in": "r²SCAN", "before_relaxation": {"source": "a calculated one from the Materials Project", "space_group": "I-4", "cell": {"a": 9.482, "c": 4.832}, "sites": [["Tc", "8g", 0.0023, 0.1514, 0.2455], ["Tc", "8g", 0.0981, 0.4009, 0.4422], ["Tc", "8g", 0.2016, 0.7066, 0.5458], ["P", "8g", 0.0027, 0.2088, 0.7503]]}}, "notes_on_the_results": {"notes": ["DFT reaches this structure both by itself and after a learned potential has taken the relaxation's first steps. No distortion of lower symmetry was looked for, except any that an order of spins or orbitals brings, so the crystal may be unstable against one.", "The crystal's relaxation began in space group I-4 with 16 atoms in the primitive cell, and ended within 0.03 Å of the higher symmetry of space group I-42m.", "Through its 4 P, Tc1 shares edges with 5 Tc, and corners with 18 Tc (Tc–P–Tc 66 to 155°). Through their 2 P, Tc2 and Tc3 each share an edge with 1 Tc, and corners with 12 Tc (Tc–P–Tc 66 to 143°).", "Another structure of this formula, one from the Materials Project in space group I-4, lies 4 meV per atom above the crystal, which counts as a tie, and has nearly the same volume.", "No lower state came from starting with parallel or opposed spins. The first, coarse run had moments, which died in the relaxation."]}, "run_times": {"relaxation_and_ground_state": ["r²SCAN single point, 11 runs: from 12 s (16 atoms, 45 k-points, spin-polarised) to 1.7 min (16 atoms, 160 k-points, spin-polarised, light settings) on 4 vCPUs, summing to 9.2 min.", "r²SCAN single point (16 atoms, 160 k-points, spin-polarised, light settings): 4 s on one H100 GPU.", "r²SCAN relaxation, 3 runs (16 atoms): from 17 s (81 k-points, 4 steps) to 3.5 min (160 k-points, spin-polarised, 10 steps) on 4 vCPUs, summing to 4.7 min.", "r²SCAN relaxation (16 atoms, 160 k-points, spin-polarised, 10 steps): 6 s on one H100 GPU.", "r²SCAN single point with band energies (16 atoms, 256 k-points, bands at 166 k-points): 2.8 min on 4 vCPUs (Intel Xeon Platinum 8259CL).", "Together these used 67 vCPU-minutes and 10 s of an H100."]}}